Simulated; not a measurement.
{"formula": "LaMnO3", "space_group": "Pnma", "property": "plasma frequency and Fermi velocity", "method": {"name": "r²SCAN+U (U = 1.7 eV on Mn)", "program": "The DFT code and BoltzTraP2 26.3.1", "known_error": "In our tests on 28 metals, its plasma frequencies missed the measured ones by 13% in the median and were mostly too high, most of all in the magnets Fe and FeSn, at 1.7 and 2.6 times the measured."}, "notes": ["BoltzTraP2 interpolated the bands from 14359 irreducible k-points. The sums over the Fermi surface are at 300 K, without spin–orbit coupling. The plasma frequency is Drude's, unscreened. All electrons are taken to have one mean free path λ, which isn't calculated. Correlations that make electrons heavier are left out.", "These figures depend on the U, and this method can leave a real Mott insulator metallic.", "These are the figures of the magnetic order that is given, and can change much with that order.", "The remaining notes are on the crystal's structure and ground state.", "r²SCAN+U can choose the wrong magnetic order, or give one to a crystal that really has none."], "caution": "Some of these results are doubtful; see the notes after them.", "values": {"plasma_frequency_eV": 2.68, "rms_fermi_velocity_1e5_m_per_s": 5.64, "resistivity_times_mean_free_path_1e-16_ohm_m2": 41.1, "lowest_plasma_frequency_eV": 2.65, "highest_plasma_frequency_eV": 2.69, "resistivity_times_mean_free_path_along_best_axis_1e-16_ohm_m2": 39.4, "resistivity_times_mean_free_path_along_worst_axis_1e-16_ohm_m2": 42.9, "spin_polarisation_of_current_percent": 100}, "structure": {"cell": {"a": 5.56, "b": 7.865, "c": 5.548}, "sites": [["La", "4c", 0.0297, 0.25, 0.4934], ["Mn", "4a", 0, 0, 0], ["O", "4c", 0.4876, 0.25, 0.5728], ["O", "8d", 0.2181, 0.5391, 0.722]], "relaxed_in": "r²SCAN+U (U = 1.7 eV on Mn)", "starting_structure": "a measured one from the Crystallography Open Database"}, "measured": ["The measured optical gap is about 1.5 eV, the onset of absorption, between 10 and 300 K, by reflectance and Kramers–Kronig analysis, on a twinned crystal, taken here to be of the form with space group Pnma (Quijada et al., arXiv:cond-mat/0102437, 2001).", "Another published value of the optical gap is 1.1 eV, at an unstated temperature, by optical measurements, taken here to be of the form with space group Pnma (quoted by Horiba et al., arXiv:cond-mat/0406315, 2004).", "A measured optical gap includes the effect of vibrations, which usually narrow it, by as much as 1 eV in the widest gaps. The exciton's binding lowers it too, and only some calculations include that. It can lie above a calculated one where the gap is indirect or forbidden, or where it is read from a Tauc plot, which depends on the kind of transition that is assumed."], "ground_state": {"method": "r²SCAN+U", "program": "dft", "energy_above_hull_meV_per_atom": 0, "magnetic_order": "ferromagnetic", "kind_of_order_is_decided_in_this_method": false}, "notes_on_the_results": {"notes": ["A gap has been measured in this crystal, though the bands that are used here have none. So it may really be no metal, and the results hold only for the calculated state.", "The plasma frequency is 2.69 eV along b, 2.69 along c and 2.65 along a, with a root mean square of 2.68.", "The resistivity times λ is 39.4 × 10⁻¹⁶ Ω m² along b, 41.2 along c and 42.9 along a, with a harmonic mean of 41.1.", "The mean plasma frequency is 2.68 eV for the majority spin and 0.00 eV for the minority spin, which add in squares. In these sums the two spins have 0.10 and 0.00 states per eV and atom. With one relaxation time, the current's spin polarisation is 100%, in favour of the majority spin.", "The remaining notes are on the crystal's structure and ground state.", "A state with opposed spins, which keeps the starting structure's unequal bonds, lies a little higher, and the real crystal may be in it.", "The crystal comes out as a metal with its U, which suits insulators: a U favours moments, and an order of charges or orbitals that would open a gap can be missed."]}, "run_times": {"this_property": ["r²SCAN+U single point with band energies, 66 runs (20 atoms, 392 k-points, spin-polarised): from 28 s (bands at 64 k-points) to 91 s (bands at 449 k-points) on 16 vCPUs (AMD EPYC), summing to 74 min.", "BoltzTraP2, band interpolation and Boltzmann transport, 5 runs (20 atoms, 8 bands): from 4 s (64 irreducible k-points) to 34 s (2,592 irreducible k-points) on 4 vCPUs (Intel Xeon), summing to 56 s.", "BoltzTraP2, band interpolation and Boltzmann transport, 2 runs (20 atoms, 8 bands): 2.0 min (6,936 irreducible k-points) and 16 min (14,359 irreducible k-points) on 32 vCPUs.", "Together these used 30 vCPU-hours."]}}